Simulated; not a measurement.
{"formula": "Ag2RhF5", "space_group": "Cmcm", "property": "band gap", "method": {"name": "HSE06, without phonons or spin–orbit coupling, but for the values that name the coupling", "program": "dft"}, "notes": ["If this gap lies between the filled and the empty d levels of Rh, excitations within that shell can absorb light far below it.", "HSE06's band edges were sought on its k-mesh, at points where the ground state's bands lie at or near their edges, and where its own levels pointed to a narrower gap. So a place that symmetry doesn't fix is usually taken from those bands, and is only rough.", "Coordinates of k are in the reciprocal axes of the conventional cell."], "structure": {"cell": {"a": 3.992, "b": 12.579, "c": 10.176}, "sites": [["Ag", "8f", 0, 0.1298, 0.1046], ["Rh", "4c", 0, 0.838, 0.25], ["F", "4c", 0, 0.3182, 0.25], ["F", "8f", 0, 0.0522, 0.6137], ["F", "8f", 0, 0.2732, 0.6113]], "relaxed_in": "r²SCAN", "starting_structure": "a calculated one from the Alexandria database"}, "values": {"band_gap_eV": 2.56, "gap_type": "indirect", "valence_top_at": "near k = (0.2, 1, 0.5)", "conduction_bottom_at": "Γ", "least_direct_gap_eV": 2.68, "least_direct_gap_at": "near k = (0, 1, 0.33)", "band_gap_with_spin_orbit_eV": 2.54}, "ground_state": {"method": "r²SCAN", "program": "dft", "energy_above_hull_meV_per_atom": 61, "band_gap_eV": 0.86, "magnetic_order": "none"}, "notes_on_the_results": {"notes": ["The gap with spin–orbit coupling is HSE06's, less the 0.02 eV that the coupling takes from the gap in r²SCAN on this structure."], "on_the_method": {"known_error": "In our tests on 13 compounds of Ru, Rh or Os without moments, to which it gave under 2.3 eV, HSE06's gap was always wider than the measured one, by 0.35 eV on average."}}, "run_times": {"this_property": ["HSE06 single point with band energies (16 atoms, 81 k-points, bands at 8 k-points): 54 s on 16 vCPUs (AMD EPYC).", "r²SCAN+SOC single point with band energies (16 atoms, 81 k-points, with a search for the band edges over many further k-points): 16 s on 16 vCPUs (AMD EPYC).", "Together these used 19 vCPU-minutes.", "Of these, the runs added for a study of the band edges with spin–orbit coupling (methods run: r²SCAN+SOC) used 4.3 vCPU-minutes.", "A calculation may also rest on runs that weren't added for it."]}}